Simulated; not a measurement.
{"material": "amorphous SiO₂/largely crystalline HfO₂ with an oxide layer of 75% V and 25% Y", "family": "dipole layers between amorphous silica and largely crystalline hafnia", "design": {"dopant": "V", "codopant": "Y", "share": 25}, "added_cations_1e14_per_cm2": {"V": 5.44, "Y": 1.81}, "method": "Learned potentials made this structure. NEP89 quenched the two films, and PET-MAD relaxed them, and then, with every mass set to 25 u, melted the middle of the stack at 5000 K, held it at 3200 K for 4.5 ps, cooled it to 1400 K in 9 ps and then to 100 K, and relaxed it. r²SCAN at 500 eV (PAW, Γ point, dipole correction) then relaxed it for up to 12 steps, towards 0.12 eV/Å. Atoms tagged 0 stayed where the potentials put them, and those tagged 2 moved as one body. The undoped stacks' and crystalline oxides' values were calculated beforehand in the DFT code, with the same PAW files. A threshold shift is the vacuum step of a blank, which is the same stack with a layer of HfO₂, less this stack's.", "check_against_measurements": "This method missed its check: for six elements, differences between mean shifts were 0.32 V off, where 0.25 was allowed and predicting no change gives 0.44. That supports a large change's direction, and not its size. The other quantities are unchecked. No measured shift was compared for V. Measured with Y alone, in other stacks: −0.14 V for 0.1 nm of its oxide, and −0.22 V for 0.7 nm (Zheng et al., IEEE Transactions on Electron Devices, 2022).", "limits": "There is no silicon channel, gate metal or fixed charge, and the layer was put at the interface by hand. The potentials have no explicit long-range electrostatics. PET-MAD's energies favour large dipoles more than r²SCAN's do, so it probably exaggerates differences between layers. The slab's free faces can set its gap. The melt's height is fixed by an assumed volume for each oxide, which the added thickness mostly repeats.", "note": "This is one small glass. Its step scatters from glass to glass by 0.6 to 1.2 V, depending on the layer, so only the mean of many is a prediction. A state's shares are as the DFT code divides it among the atoms, and another division would give other shares.", "zero_of_the_shifts": "The blank only adds HfO₂ to HfO₂, which should shift nothing, yet its vacuum step lies 0.26 ± 0.05 V from that of the stack with no layer, for an unknown cause. So the zero of these shifts is unsure by about that much, and those from the blank were mostly more negative than the measured ones.", "threshold_shift_of_all_cells_V": {"mean": -0.318, "standard_error": 0.074, "cells": 126, "mean_from_the_stack_with_no_layer": -0.05}, "r2SCAN": {"vacuum_step_hafnia_less_silica_eV": -1.397, "slab_gap_eV": 2.085, "highest_filled_state_shares": {"O": 0.95, "Si": 0.0, "Hf": 0.05, "V": 0.0, "Y": 0.0}, "lowest_empty_state_shares": {"O": 0.28, "Si": 0.01, "Hf": 0.03, "V": 0.68, "Y": 0.0}, "threshold_shift_V": -0.018, "largest_force_left_eV_per_angstrom": 0.11, "dopants": {"V": {"effective_coordination_number": 3.89, "oxygen_bond_angstrom": 1.718, "share_of_its_oxygens_on_Si": 0.12, "share_of_its_oxygens_on_Hf": 0.67}, "Y": {"effective_coordination_number": 4.35, "oxygen_bond_angstrom": 2.19, "share_of_its_oxygens_on_Si": 0.3, "share_of_its_oxygens_on_Hf": 0.3}}, "Si_O_Si_bridges": 42, "oxygens_on_one_Si": 12, "O_O_bonds": 0}, "structure_from_the_learned_potentials": {"cell_angstrom": [10.5, 10.5, 30.0], "elements": "O O O O O Si Si O Si Si Si O Si Si O O O Si O Si Si O O Si Si Si O O O O O Si O O O O O O O O Si O O O Si O O O O O O O O Si O O O Si Si O Si Si Si O Si O Si O O O O O Hf O O O Hf O Hf O O O O O O O Hf O O O Hf Hf O O O O Hf O O O O O O Hf Hf O Hf O Hf O O Hf O O Hf Hf O O Hf O Hf O Hf O Hf O Hf O O Hf O Hf O O Hf O O O O O O O Hf Hf O O O O V O O Y O O V O V Y O O O O V O V O O O O V", "tags": "10101100000011110010110100110001001100111010000101011100101101001011011021122222121211221221222121211111111222211122211221121112221212122121121111111111111111111111111111", "positions_angstrom": [[9.622, 7.497, 10.663], [6.463, 9.793, 5.4], [8.11, 6.06, 12.344], [7.145, 3.904, 5.781], [6.133, 4.17, 12.334], [9.274, 0.86, 9.131], [5.062, 9.721, 6.238], [4.737, 3.018, 6.324], [2.286, 0.317, 6.318], [1.471, 7.931, 7.586], [6.609, 5.971, 8.673], [3.157, 4.156, 8.054], [1.853, 5.429, 12.163], [9.433, 6.059, 11.391], [1.616, 8.145, 9.205], [1.973, 4.032, 13.056], [5.326, 6.929, 8.298], [5.747, 4.28, 6.516], [2.764, 6.582, 12.779], [3.699, 2.698, 7.514], [9.985, 9.038, 11.093], [8.414, 0.553, 14.738], [3.79, 0.089, 5.682], [1.268, 3.243, 14.271], [8.681, 3.822, 6.349], [6.807, 9.943, 8.667], [9.812, 10.015, 9.812], [3.711, 8.778, 11.02], [4.597, 8.189, 6.128], [6.177, 4.528, 8.066], [0.676, 4.201, 8.693], [3.541, 1.392, 9.894], [8.748, 3.639, 7.968], [8.982, 10.395, 5.461], [0.272, 5.782, 12.259], [6.643, 5.897, 10.266], [1.889, 9.407, 7.029], [8.011, 6.479, 7.952], [9.711, 2.236, 9.891], [7.641, 0.789, 9.066], [2.161, 4.062, 9.386], [4.516, 2.015, 8.732], [2.147, 1.906, 14.622], [9.978, 0.842, 7.677], [9.97, 1.032, 6.061], [5.452, 10.163, 7.777], [8.366, 7.775, 5.638], [2.501, 2.632, 10.158], [2.732, 6.909, 7.334], [1.093, 9.179, 11.454], [0.962, 0.732, 5.453], [3.394, 7.499, 15.372], [2.579, 0.1, 9.605], [2.244, 9.16, 10.308], [9.45, 2.54, 5.702], [2.49, 1.681, 7.191], [5.639, 9.406, 12.627], [7.912, 9.303, 5.979], [5.082, 9.732, 11.159], [6.225, 9.332, 10.057], [9.066, 6.73, 6.693], [6.557, 5.651, 11.886], [4.341, 6.862, 6.989], [4.889, 5.607, 6.084], [0.489, 5.318, 20.088], [9.337, 5.275, 6.011], [9.716, 3.737, 9.25], [4.579, 0.806, 11.033], [0.046, 7.358, 7.023], [2.277, 5.138, 10.598], [9.26, 4.836, 10.329], [7.828, 9.237, 7.613], [9.554, 9.432, 23.06], [9.489, 5.613, 20.754], [9.296, 7.812, 18.842], [0.167, 0.682, 22.781], [6.886, 7.682, 24.151], [5.734, 2.432, 24.59], [4.295, 2.43, 23.071], [2.926, 9.423, 24.533], [2.807, 10.207, 16.328], [0.482, 5.932, 24.596], [10.225, 2.782, 14.028], [5.735, 5.935, 24.59], [4.279, 6.152, 20.766], [0.607, 5.574, 18.483], [6.887, 4.182, 24.156], [2.925, 5.927, 24.544], [1.137, 1.237, 19.977], [0.168, 4.18, 22.784], [9.552, 2.432, 23.063], [2.858, 7.558, 20.503], [2.889, 0.68, 22.585], [5.415, 4.18, 22.774], [2.926, 2.422, 24.549], [9.554, 9.365, 20.823], [9.553, 5.932, 23.059], [3.871, 4.588, 18.401], [0.483, 2.429, 24.6], [4.296, 3.758, 15.549], [6.495, 7.747, 18.92], [5.57, 0.797, 19.338], [9.472, 7.893, 14.459], [7.356, 0.895, 20.643], [9.818, 1.829, 18.86], [3.558, 2.616, 20.653], [2.65, 8.317, 16.906], [5.416, 7.678, 22.765], [4.298, 5.928, 23.07], [2.892, 7.668, 22.585], [8.174, 2.436, 24.528], [7.939, 7.712, 20.406], [9.097, 2.312, 20.816], [4.031, 9.232, 20.836], [1.635, 7.677, 24.17], [1.633, 4.177, 24.176], [8.142, 4.182, 22.571], [4.759, 1.022, 14.654], [4.168, 7.819, 13.46], [8.142, 0.686, 22.571], [6.883, 0.683, 24.154], [6.954, 5.954, 20.548], [5.356, 5.968, 19.037], [8.174, 9.433, 24.521], [2.997, 3.629, 16.918], [1.087, 3.798, 20.339], [5.009, 2.72, 19.301], [2.89, 4.17, 22.592], [0.484, 9.43, 24.597], [4.299, 9.428, 23.062], [10.294, 10.366, 18.19], [1.635, 0.678, 24.172], [3.076, 9.712, 13.688], [0.17, 7.683, 22.776], [7.868, 4.133, 20.392], [5.735, 9.432, 24.584], [8.174, 5.936, 24.523], [9.065, 3.814, 18.715], [8.145, 7.68, 22.569], [8.095, 0.958, 18.855], [5.203, 9.187, 17.167], [5.413, 0.682, 22.769], [10.234, 4.394, 17.158], [5.255, 9.338, 19.275], [3.783, 7.634, 18.604], [1.294, 4.147, 15.681], [5.927, 8.088, 14.837], [1.412, 6.308, 20.884], [2.076, 2.534, 19.641], [1.507, 8.623, 19.252], [5.55, 6.688, 12.599], [5.552, 3.059, 14.029], [5.757, 6.394, 16.936], [6.363, 4.18, 18.883], [9.543, 7.572, 16.047], [6.825, 9.408, 20.679], [6.218, 7.946, 16.51], [7.653, 9.172, 13.742], [9.519, 2.374, 16.661], [3.421, 2.074, 18.146], [7.974, 8.367, 16.502], [9.308, 5.872, 16.197], [8.897, 2.115, 15.05], [0.657, 7.985, 16.59], [3.199, 0.447, 14.793], [7.554, 3.085, 14.893], [1.134, 2.941, 17.999], [6.438, 2.662, 20.875], [8.985, 9.522, 12.224], [10.361, 9.094, 19.269]]}, "structure_after_r2SCAN": {"cell_angstrom": [10.5, 10.5, 30.0], "elements": "O O O O O Si Si O Si Si Si O Si Si O O O Si O Si Si O O Si Si Si O O O O O Si O O O O O O O O Si O O O Si O O O O O O O O Si O O O Si Si O Si Si Si O Si O Si O O O O O Hf O O O Hf O Hf O O O O O O O Hf O O O Hf Hf O O O O Hf O O O O O O Hf Hf O Hf O Hf O O Hf O O Hf Hf O O Hf O Hf O Hf O Hf O Hf O O Hf O Hf O O Hf O O O O O O O Hf Hf O O O O V O O Y O O V O V Y O O O O V O V O O O O V", "tags": "10101100000011110010110100110001001100111010000101011100101101001011011021122222121211221221222121211111111222211122211221121112221212122121121111111111111111111111111111", "positions_angstrom": [[9.679, 7.479, 10.669], [6.463, 9.793, 5.4], [8.145, 6.086, 12.338], [7.145, 3.904, 5.781], [6.246, 4.136, 12.252], [9.282, 0.85, 9.128], [5.062, 9.721, 6.238], [4.737, 3.018, 6.324], [2.286, 0.317, 6.318], [1.471, 7.931, 7.586], [6.609, 5.971, 8.673], [3.157, 4.156, 8.054], [1.899, 5.435, 12.099], [9.472, 6.041, 11.386], [1.622, 8.151, 9.204], [2.123, 4.013, 12.917], [5.326, 6.929, 8.298], [5.747, 4.28, 6.516], [2.758, 6.617, 12.728], [3.699, 2.698, 7.514], [10.009, 9.037, 11.05], [8.6, 0.51, 14.629], [3.79, 0.089, 5.682], [1.435, 3.208, 14.125], [8.681, 3.822, 6.349], [6.807, 9.943, 8.667], [9.845, 9.985, 9.749], [3.718, 8.778, 10.998], [4.597, 8.189, 6.128], [6.177, 4.528, 8.066], [0.676, 4.201, 8.693], [3.546, 1.399, 9.897], [8.748, 3.639, 7.968], [8.982, 10.395, 5.461], [0.306, 5.71, 12.241], [6.683, 5.92, 10.255], [1.889, 9.407, 7.029], [8.011, 6.479, 7.952], [9.718, 2.225, 9.893], [7.648, 0.781, 9.08], [2.164, 4.069, 9.371], [4.516, 2.015, 8.732], [2.332, 1.894, 14.504], [9.978, 0.842, 7.677], [9.97, 1.032, 6.061], [5.452, 10.163, 7.777], [8.366, 7.775, 5.638], [2.514, 2.648, 10.161], [2.732, 6.909, 7.334], [1.103, 9.2, 11.448], [0.962, 0.732, 5.453], [3.513, 7.455, 15.325], [2.582, 0.112, 9.608], [2.249, 9.168, 10.3], [9.45, 2.54, 5.702], [2.49, 1.681, 7.191], [5.669, 9.37, 12.589], [7.912, 9.303, 5.979], [5.09, 9.724, 11.139], [6.229, 9.318, 10.043], [9.066, 6.73, 6.693], [6.613, 5.64, 11.856], [4.341, 6.862, 6.989], [4.889, 5.607, 6.084], [0.747, 5.34, 19.857], [9.337, 5.275, 6.011], [9.718, 3.725, 9.249], [4.589, 0.804, 11.031], [0.046, 7.358, 7.023], [2.309, 5.188, 10.532], [9.256, 4.825, 10.327], [7.828, 9.237, 7.613], [9.823, 9.47, 22.838], [9.746, 5.639, 20.516], [9.504, 7.836, 18.582], [0.436, 0.72, 22.558], [7.155, 7.72, 23.929], [6.003, 2.47, 24.368], [4.564, 2.468, 22.848], [3.195, 9.462, 24.31], [2.983, 10.218, 16.284], [0.751, 5.971, 24.374], [10.405, 2.72, 13.859], [6.004, 5.974, 24.368], [4.53, 6.194, 20.575], [0.859, 5.575, 18.243], [7.156, 4.221, 23.934], [3.194, 5.965, 24.322], [1.397, 1.24, 19.782], [0.437, 4.218, 22.561], [9.82, 2.47, 22.84], [3.113, 7.59, 20.302], [3.158, 0.719, 22.363], [5.684, 4.218, 22.552], [3.195, 2.461, 24.327], [9.855, 9.372, 20.568], [9.822, 5.97, 22.837], [4.095, 4.638, 18.221], [0.752, 2.468, 24.378], [4.487, 3.719, 15.406], [6.758, 7.776, 18.692], [5.82, 0.829, 19.123], [9.707, 7.887, 14.212], [7.594, 0.93, 20.44], [10.06, 1.847, 18.667], [3.809, 2.639, 20.444], [2.778, 8.331, 16.835], [5.685, 7.716, 22.542], [4.566, 5.966, 22.847], [3.161, 7.706, 22.362], [8.442, 2.474, 24.306], [8.192, 7.737, 20.179], [9.338, 2.338, 20.604], [4.278, 9.273, 20.624], [1.904, 7.716, 23.947], [1.902, 4.215, 23.954], [8.411, 4.22, 22.349], [4.924, 0.934, 14.56], [4.21, 7.789, 13.405], [8.411, 0.724, 22.349], [7.152, 0.721, 23.931], [7.204, 5.991, 20.344], [5.596, 5.996, 18.848], [8.442, 9.471, 24.298], [3.178, 3.692, 16.762], [1.319, 3.812, 20.126], [5.254, 2.744, 19.087], [3.159, 4.208, 22.37], [0.752, 9.468, 24.375], [4.568, 9.467, 22.84], [10.554, 10.392, 17.973], [1.904, 0.716, 23.949], [3.132, 9.697, 13.634], [0.439, 7.721, 22.553], [8.107, 4.168, 20.187], [6.004, 9.47, 24.361], [8.443, 5.974, 24.301], [9.285, 3.833, 18.513], [8.413, 7.718, 22.346], [8.353, 0.947, 18.659], [5.458, 9.237, 16.998], [5.682, 0.72, 22.546], [10.411, 4.414, 16.953], [5.518, 9.372, 19.088], [4.049, 7.655, 18.423], [1.459, 4.151, 15.498], [6.018, 8.049, 14.718], [1.664, 6.334, 20.655], [2.322, 2.546, 19.442], [1.763, 8.585, 18.961], [5.553, 6.618, 12.562], [5.712, 2.969, 13.897], [5.975, 6.374, 16.774], [6.603, 4.212, 18.681], [9.734, 7.583, 15.803], [7.088, 9.435, 20.476], [6.404, 7.942, 16.363], [7.752, 9.13, 13.69], [9.715, 2.38, 16.486], [3.631, 2.122, 17.963], [8.153, 8.4, 16.188], [9.495, 5.885, 15.987], [9.081, 2.076, 14.893], [0.794, 8.045, 16.408], [3.346, 0.423, 14.729], [7.734, 3.038, 14.716], [1.348, 2.947, 17.804], [6.673, 2.696, 20.664], [8.976, 9.572, 12.124], [10.606, 9.091, 19.005]]}, "run_times": ["melt and quench of 2 cells with the learned potential PET-MAD, 64 runs (170 atoms): 2,615 to 6,395 s each on 4 vCPUs (AMD EPYC, Intel Xeon).", "r²SCAN relaxation, 128 runs (170 atoms): 99 to 728 s each on 16 vCPUs (AMD EPYC, Intel Xeon).", "HSE06 single point, 4 runs (170 atoms): 606 to 1,028 s each on 16 vCPUs (AMD EPYC, Intel Xeon)."]}